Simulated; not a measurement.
{"material": "amorphous SiO₂/largely crystalline HfO₂ with an oxide layer of 75% Ca and 25% Sr", "family": "dipole layers between amorphous silica and largely crystalline hafnia", "design": {"dopant": "Sr", "codopant": "Ca", "share": 75}, "added_cations_1e14_per_cm2": {"Ca": 5.44, "Sr": 1.81}, "method": "Learned potentials made this structure. NEP89 quenched the two films, and PET-MAD relaxed them, and then, with every mass set to 25 u, melted the middle of the stack at 5000 K, held it at 3200 K for 4.5 ps, cooled it to 1400 K in 9 ps and then to 100 K, and relaxed it. r²SCAN at 500 eV (PAW, Γ point, dipole correction) then relaxed it for up to 12 steps, towards 0.12 eV/Å. Atoms tagged 0 stayed where the potentials put them, and those tagged 2 moved as one body. The undoped stacks' and crystalline oxides' values were calculated beforehand in the DFT code, with the same PAW files. A threshold shift is the vacuum step of a blank, which is the same stack with a layer of HfO₂, less this stack's.", "check_against_measurements": "This method missed its check: for six elements, differences between mean shifts were 0.32 V off, where 0.25 was allowed and predicting no change gives 0.44. That supports a large change's direction, and not its size. The other quantities are unchecked. No measured shift was compared for Ca. Measured with Sr alone, in other stacks: the most negative of five caps of unknown dose (Kirsch et al., Applied Physics Letters, 2008), whose shifts were 0.25 to 0.6 V in size (Sivasubramani et al., VLSI Symposium 2007).", "limits": "There is no silicon channel, gate metal or fixed charge, and the layer was put at the interface by hand. The potentials have no explicit long-range electrostatics. PET-MAD's energies favour large dipoles more than r²SCAN's do, so it probably exaggerates differences between layers. The slab's free faces can set its gap. The melt's height is fixed by an assumed volume for each oxide, which the added thickness mostly repeats.", "note": "This is one small glass. Its step scatters from glass to glass by 0.6 to 1.2 V, depending on the layer, so only the mean of many is a prediction. A state's shares are as the DFT code divides it among the atoms, and another division would give other shares.", "zero_of_the_shifts": "The blank only adds HfO₂ to HfO₂, which should shift nothing, yet its vacuum step lies 0.26 ± 0.05 V from that of the stack with no layer, for an unknown cause. So the zero of these shifts is unsure by about that much, and those from the blank were mostly more negative than the measured ones.", "threshold_shift_of_all_cells_V": {"mean": -0.994, "standard_error": 0.088, "cells": 128, "mean_from_the_stack_with_no_layer": -0.729}, "r2SCAN": {"vacuum_step_hafnia_less_silica_eV": -0.943, "slab_gap_eV": 4.401, "highest_filled_state_shares": {"O": 0.95, "Si": 0.04, "Hf": 0.0, "Ca": 0.01, "Sr": 0.0}, "lowest_empty_state_shares": {"O": 0.4, "Si": 0.0, "Hf": 0.59, "Ca": 0.0, "Sr": 0.0}, "threshold_shift_V": -1.442, "largest_force_left_eV_per_angstrom": 0.057, "dopants": {"Ca": {"effective_coordination_number": 5.21, "oxygen_bond_angstrom": 2.351, "share_of_its_oxygens_on_Si": 0.56, "share_of_its_oxygens_on_Hf": 0.52}, "Sr": {"effective_coordination_number": 4.51, "oxygen_bond_angstrom": 2.489, "share_of_its_oxygens_on_Si": 1.0, "share_of_its_oxygens_on_Hf": 0.38}}, "Si_O_Si_bridges": 39, "oxygens_on_one_Si": 18, "O_O_bonds": 0}, "structure_from_the_learned_potentials": {"cell_angstrom": [10.5, 10.5, 28.0], "elements": "O Si Si Si O O O Si O O O Si Si O Si O Si Si Si O Si O O Si O O O Si Si O O O O O Si O O Si O O Si O O O O Si O O Si O O O O Si O Si O O O Si Si O O Si O O O O O O O O Hf O O Hf O O O O Hf O O Hf Hf O Hf O O O Hf O Hf O O O O O Hf O Hf O O O Hf O O Hf O O Hf Hf O O Hf O O O O Hf Hf O O O O Hf O Hf O O Hf O O O Hf O O O Hf O Hf O O Hf Ca O O Ca Ca Ca Ca O O Sr O O O O Sr Ca", "tags": "1110001111100100011011100101100111000101100000110010101100000111001000012121221112122112221111122121211122121111212222112211112222121122222211211111111111111111", "positions_angstrom": [[3.051, 7.415, 12.765], [2.894, 5.92, 13.299], [6.491, 7.216, 9.046], [1.159, 3.825, 5.864], [6.919, 7.622, 5.88], [6.469, 1.469, 6.102], [10.414, 4.11, 9.761], [0.373, 2.892, 10.739], [8.399, 0.096, 13.721], [7.751, 0.6, 11.137], [3.872, 9.572, 11.14], [8.874, 3.632, 6.19], [10.361, 4.846, 8.365], [8.096, 3.01, 14.424], [3.841, 4.795, 5.668], [1.033, 4.197, 7.451], [7.846, 0.888, 6.779], [7.095, 1.281, 9.804], [4.701, 9.77, 9.803], [4.77, 3.497, 5.269], [6.92, 4.452, 10.753], [10.314, 1.467, 10.115], [4.75, 10.288, 17.057], [8.081, 8.376, 6.764], [1.217, 0.791, 8.101], [9.201, 5.504, 13.871], [1.856, 8.238, 7.282], [1.248, 0.034, 15.553], [0.53, 0.078, 9.414], [8.982, 2.022, 6.483], [10.392, 9.069, 8.734], [2.849, 4.966, 11.955], [5.568, 8.305, 9.874], [5.668, 4.471, 11.731], [2.26, 1.358, 6.998], [3.602, 4.779, 7.267], [3.718, 9.927, 8.492], [7.388, 10.158, 12.455], [2.317, 4.683, 5.076], [7.106, 2.93, 10.003], [3.412, 3.572, 11.291], [7.567, 8.204, 8.323], [1.594, 2.268, 5.85], [10.159, 4.002, 5.238], [4.715, 6.122, 5.347], [6.066, 3.047, 6.152], [4.2, 5.524, 14.214], [5.594, 0.624, 9.728], [0.318, 7.854, 7.758], [0.245, 6.421, 8.531], [1.28, 9.958, 10.674], [8.157, 9.908, 6.223], [1.991, 2.701, 10.859], [4.162, 3.597, 8.21], [10.414, 3.534, 12.18], [5.305, 6.276, 15.159], [7.372, 3.883, 5.628], [3.384, 2.216, 7.811], [7.768, 0.681, 8.364], [3.17, 9.232, 7.115], [5.41, 7.195, 6.356], [3.979, 3.91, 9.772], [6.924, 5.887, 9.856], [9.654, 5.024, 12.333], [5.585, 6.609, 7.872], [2.811, 0.039, 6.222], [4.007, 2.511, 12.334], [9.612, 7.793, 6.637], [8.996, 4.578, 7.512], [4.389, 8.449, 6.424], [5.712, 3.369, 7.724], [5.854, 10.312, 12.935], [4.335, 10.288, 22.495], [10.371, 6.598, 16.676], [5.808, 10.289, 21.11], [0.55, 2.475, 17.569], [3.043, 8.546, 22.868], [8.328, 6.787, 20.916], [0.477, 9.094, 15.387], [7.219, 8.647, 19.224], [1.285, 5.265, 16.189], [8.331, 3.288, 20.917], [5.637, 7.789, 14.721], [4.335, 3.289, 22.498], [6.92, 5.041, 21.402], [1.975, 10.18, 17.05], [0.878, 8.288, 17.279], [5.803, 6.79, 21.108], [0.236, 1.538, 22.918], [0.236, 8.54, 22.921], [8.155, 1.263, 15.271], [10.081, 4.025, 18.485], [8.427, 3.109, 18.917], [7.066, 1.463, 19.234], [2.084, 5.073, 19.322], [3.082, 10.29, 20.91], [5.483, 8.537, 22.924], [1.883, 8.507, 19.164], [9.587, 3.288, 22.499], [4.623, 5.093, 18.986], [1.669, 5.043, 21.396], [1.807, 1.84, 19.078], [7.76, 6.0, 16.951], [10.322, 3.874, 15.994], [1.673, 1.54, 21.395], [0.551, 6.792, 21.106], [2.36, 6.839, 17.092], [6.923, 1.539, 21.404], [4.411, 8.44, 18.828], [9.598, 1.428, 18.555], [3.366, 10.14, 18.678], [6.118, 4.86, 17.558], [5.807, 3.29, 21.111], [7.27, 4.842, 19.257], [1.672, 8.541, 21.394], [0.556, 10.29, 21.105], [0.234, 5.04, 22.921], [5.481, 5.04, 22.924], [9.78, 8.766, 18.323], [3.368, 3.359, 18.795], [9.585, 6.789, 22.498], [8.333, 10.283, 20.918], [4.91, 3.233, 17.28], [1.658, 5.641, 14.31], [7.537, 3.175, 17.075], [8.471, 10.163, 18.811], [3.08, 3.291, 20.914], [9.59, 10.286, 22.497], [8.294, 5.041, 22.872], [8.296, 1.541, 22.873], [8.51, 4.662, 15.522], [3.04, 5.045, 22.867], [7.606, 0.084, 17.002], [4.333, 1.438, 18.941], [6.921, 8.539, 21.401], [3.076, 6.798, 20.912], [0.555, 3.291, 21.106], [3.044, 1.542, 22.867], [4.332, 6.791, 22.496], [5.484, 1.539, 22.924], [3.374, 6.688, 18.848], [2.222, 3.624, 17.079], [8.294, 8.538, 22.874], [5.85, 1.445, 17.48], [5.338, 8.077, 12.334], [6.135, 1.431, 15.352], [6.371, 5.015, 15.168], [6.097, 8.407, 17.288], [2.64, 0.676, 12.104], [5.762, 3.301, 13.649], [8.995, 6.534, 18.735], [10.447, 6.337, 11.838], [2.351, 0.326, 14.426], [1.743, 7.539, 10.752], [0.092, 1.168, 15.912], [8.248, 4.69, 11.61], [4.957, 6.392, 16.776], [7.669, 8.59, 12.226], [9.548, 7.941, 13.588], [4.637, 10.252, 14.773]]}, "structure_after_r2SCAN": {"cell_angstrom": [10.5, 10.5, 28.0], "elements": "O Si Si Si O O O Si O O O Si Si O Si O Si Si Si O Si O O Si O O O Si Si O O O O O Si O O Si O O Si O O O O Si O O Si O O O O Si O Si O O O Si Si O O Si O O O O O O O O Hf O O Hf O O O O Hf O O Hf Hf O Hf O O O Hf O Hf O O O O O Hf O Hf O O O Hf O O Hf O O Hf Hf O O Hf O O O O Hf Hf O O O O Hf O Hf O O Hf O O O Hf O O O Hf O Hf O O Hf Ca O O Ca Ca Ca Ca O O Sr O O O O Sr Ca", "tags": "1110001111100100011011100101100111000101100000110010101100000111001000012121221112122112221111122121211122121111212222112211112222121122222211211111111111111111", "positions_angstrom": [[3.38, 7.079, 12.779], [3.011, 5.6, 13.273], [6.483, 7.223, 9.043], [1.159, 3.825, 5.864], [6.919, 7.622, 5.88], [6.469, 1.469, 6.102], [10.549, 4.033, 9.696], [0.385, 2.749, 10.611], [8.556, -0.468, 13.472], [7.798, 0.382, 11.054], [3.74, 9.493, 11.1], [8.874, 3.632, 6.19], [10.361, 4.846, 8.365], [8.246, 2.46, 14.048], [3.841, 4.795, 5.668], [1.033, 4.197, 7.451], [7.846, 0.888, 6.779], [7.099, 1.186, 9.818], [4.664, 9.727, 9.845], [4.77, 3.497, 5.269], [7.077, 4.426, 10.754], [10.206, 1.396, 10.01], [4.961, 9.656, 16.721], [8.081, 8.376, 6.764], [1.217, 0.791, 8.101], [9.214, 5.178, 13.635], [1.856, 8.238, 7.282], [1.451, -0.565, 15.302], [0.499, 0.035, 9.383], [8.982, 2.022, 6.483], [10.392, 9.069, 8.734], [2.869, 4.706, 11.906], [5.535, 8.276, 9.867], [6.082, 4.547, 11.981], [2.26, 1.358, 6.998], [3.602, 4.779, 7.267], [3.718, 9.927, 8.492], [7.557, 9.672, 12.165], [2.317, 4.683, 5.076], [7.097, 2.835, 10.113], [3.354, 3.356, 11.169], [7.567, 8.204, 8.323], [1.594, 2.268, 5.85], [10.159, 4.002, 5.238], [4.715, 6.122, 5.347], [6.066, 3.047, 6.152], [4.25, 5.015, 14.185], [5.584, 0.569, 9.778], [0.318, 7.854, 7.758], [0.245, 6.421, 8.531], [1.194, 9.951, 10.689], [8.157, 9.908, 6.223], [2.002, 2.493, 10.684], [4.162, 3.597, 8.21], [10.496, 3.345, 12.077], [5.506, 5.654, 14.987], [7.372, 3.883, 5.628], [3.384, 2.216, 7.811], [7.768, 0.681, 8.364], [3.17, 9.232, 7.115], [5.41, 7.195, 6.356], [4.057, 3.877, 9.78], [6.78, 5.891, 9.913], [9.853, 4.88, 12.14], [5.585, 6.609, 7.872], [2.811, 0.039, 6.222], [4.105, 2.312, 12.104], [9.612, 7.793, 6.637], [8.996, 4.578, 7.512], [4.389, 8.449, 6.424], [5.712, 3.369, 7.724], [6.031, 9.6, 12.651], [4.65, 9.639, 22.174], [10.64, 5.986, 16.642], [6.122, 9.64, 20.79], [0.861, 1.753, 17.265], [3.357, 7.896, 22.547], [8.642, 6.138, 20.595], [0.746, 8.472, 15.134], [7.536, 7.975, 18.885], [1.489, 4.65, 16.06], [8.645, 2.639, 20.596], [5.994, 7.107, 14.495], [4.65, 2.64, 22.177], [7.234, 4.392, 21.081], [2.176, 9.655, 16.795], [1.177, 7.674, 17.037], [6.117, 6.14, 20.787], [0.551, 0.889, 22.598], [0.55, 7.891, 22.6], [8.324, 0.753, 14.99], [10.428, 3.312, 18.115], [8.745, 2.473, 18.589], [7.361, 0.844, 18.909], [2.386, 4.444, 18.961], [3.396, 9.64, 20.589], [5.798, 7.888, 22.602], [2.191, 7.886, 18.863], [9.902, 2.639, 22.178], [4.923, 4.43, 18.726], [1.983, 4.394, 21.075], [2.117, 1.168, 18.785], [8.004, 5.374, 16.62], [10.534, 3.313, 15.606], [1.987, 0.891, 21.074], [0.866, 6.143, 20.784], [2.668, 6.25, 16.793], [7.237, 0.89, 21.082], [4.712, 7.844, 18.552], [9.899, 0.766, 18.272], [3.635, 9.531, 18.384], [6.387, 4.209, 17.284], [6.122, 2.64, 20.79], [7.591, 4.191, 18.932], [1.986, 7.892, 21.073], [0.871, 9.641, 20.784], [0.548, 4.391, 22.6], [5.795, 4.391, 22.603], [10.08, 8.23, 18.036], [3.65, 2.727, 18.484], [9.9, 6.14, 22.177], [8.648, 9.634, 20.597], [5.179, 2.593, 16.993], [1.736, 5.314, 14.225], [7.835, 2.5, 16.735], [8.729, 9.562, 18.498], [3.394, 2.642, 20.593], [9.905, 9.637, 22.176], [8.608, 4.392, 22.551], [8.611, 0.892, 22.552], [8.721, 4.063, 15.192], [3.354, 4.396, 22.546], [7.831, -0.539, 16.683], [4.639, 0.792, 18.655], [7.235, 7.89, 21.08], [3.39, 6.149, 20.591], [0.869, 2.642, 20.785], [3.358, 0.893, 22.546], [4.647, 6.142, 22.175], [5.798, 0.89, 22.603], [3.718, 6.068, 18.52], [2.486, 2.942, 16.766], [8.608, 7.889, 22.553], [6.088, 0.792, 17.165], [5.816, 7.216, 12.133], [6.32, 0.82, 15.027], [6.484, 4.33, 14.999], [6.358, 7.832, 16.973], [2.586, 0.57, 12.068], [5.924, 2.761, 13.42], [9.143, 6.066, 18.412], [10.742, 6.179, 11.83], [2.547, -0.2, 14.199], [1.969, 7.628, 10.864], [0.274, 0.557, 15.583], [8.59, 4.756, 11.14], [5.234, 5.819, 16.616], [7.972, 8.168, 11.768], [9.596, 7.605, 13.505], [4.768, 9.54, 14.412]]}, "run_times": ["melt and quench of 2 cells with the learned potential PET-MAD, 64 runs (160 atoms): 1,913 to 5,039 s each on 4 vCPUs (AMD EPYC, Intel Xeon).", "r²SCAN relaxation, 128 runs (160 atoms): 140 to 830 s each on 16 vCPUs (AMD EPYC, Intel Xeon).", "HSE06 single point, 4 runs (160 atoms): 437 to 638 s each on 16 vCPUs (AMD EPYC)."]}